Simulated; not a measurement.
{"formula": "CrVO4", "space_group": "C2/m", "property": "altermagnetism and spin splitting", "method": {"name": "r²SCAN+U (U = 1 eV on Cr and 1 eV on V)", "program": "dft", "known_error": "Its classing of a given order agreed with a second analysis for all 137 antiferromagnets in our tests, so it is as sure as the calculated order and structure."}, "notes": ["The remaining notes are on the crystal's structure and ground state.", "A real form can lie above another if it is made at high pressure or temperature. DFT can also misrank two forms, as r²SCAN puts rutile above anatase, and hcp Co above bcc.", "In our tests on oxides, the gap in r²SCAN with a U missed measured ones by 0.5 eV on average, and was about as often too wide as too narrow.", "r²SCAN+U can choose the wrong magnetic order, or give one to a crystal that really has none."], "values": {"is_altermagnet": false, "largest_spin_moment_within_a_sphere_μB": 2.34}, "measured": ["Measured on VCrO4 (Cmcm): ordered moment 2.1 μB (powder, for Cr, 4.2 K, low-resolution neutron diffraction).", "Measured on CrVO4 (Cmcm): ordered moment 2.1 μB (for Cr, 4.2 K)."], "structure": {"cell": {"a": 9.802, "b": 8.846, "c": 6.821, "beta": 107.36}, "sites": [["Cr", "4g", 0, 0.1796, 0], ["Cr", "4i", 0.2024, 0, 0.3575], ["V", "4h", 0, 0.2514, 0.5], ["V", "4i", 0.2743, 0, 0.8986], ["O", "4i", 0.1395, 0, 0.0408], ["O", "4i", 0.2069, 0, 0.6401], ["O", "8j", 0.0456, 0.153, 0.2996], ["O", "8j", 0.1347, 0.3402, 0.0274], ["O", "8j", 0.1447, 0.3535, 0.6107]], "relaxed_in": "r²SCAN+U (U = 1 eV on Cr and 1 eV on V)", "starting_structure": "a measured one from the Crystallography Open Database"}, "ground_state": {"method": "r²SCAN+U", "program": "dft", "energy_above_hull_meV_per_atom": 12, "magnetic_order": "antiferromagnetic"}, "notes_on_the_results": {"notes": ["In the calculated order, spins are parallel out to 3.18 Å, and opposed in all of the Cr2–Cr2 pairs at 4.81 Å and in all at 4.91 Å. An element's sites are numbered as they come in the structure. The real crystal's pattern can be another.", "It isn't an altermagnet, since a translation takes one spin's atoms to the other's, which makes the two spins' bands the same at every k-point. None of the orders that were searched is one.", "The remaining notes are on the crystal's structure and ground state.", "The crystal lies 12 meV per atom above another structure of this formula, a measured one (COD 1537316) in space group Cmcm."]}}